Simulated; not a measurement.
{"material": "amorphous Bi₄₄Te₅₆ oxide", "nominal_atomic_percent": {"Bi": 15.83, "O": 64.03, "Te": 20.14}, "how_its_cells_were_made": "The learned potential PET-MAD-S 1.6 cooled 6 melts of about 101 atoms (starting temperature 3200 to 4200 K) at 71 to 92 K/ps, with its pressure corrected to DFT's, to 45% of their starting temperature, and then to 300 K in a few ps. VASP, in r²SCAN+rVV10 without spin, then relaxed each glass's atoms and volume at 0 K. Springs kept the hot anions from pairing. So fast a quench leaves more disorder than a real glass has, and the composition may really crystallise or unmix.", "cell": "Number 2 of 6. One cell's values scatter about the glass's.", "atoms_in_the_cell": {"Bi": 16, "O": 64, "Te": 20}, "structure": {"method": "A learned potential's quench, last relaxed in r²SCAN+rVV10 by our DFT code.", "cubic_cell_side_angstrom": 11.666, "positions_angstrom": {"Bi": [[3.85, 2.41, 7.32], [0.16, 11.59, 11.0], [6.83, 1.91, 1.72], [4.64, 9.8, 1.17], [2.54, 6.47, 2.4], [0.21, 10.09, 2.48], [4.29, 5.86, 7.26], [4.95, 4.09, 3.99], [1.79, 8.85, 6.28], [4.28, 4.44, 10.48], [1.9, 8.36, 11.03], [8.64, 5.62, 9.74], [8.62, 4.86, 3.54], [5.69, 8.08, 9.93], [8.43, 10.15, 3.55], [0.82, 5.84, 8.37]], "O": [[2.83, 8.63, 1.27], [8.73, 8.37, 8.03], [11.29, 0.75, 1.46], [6.99, 5.82, 4.86], [3.19, 4.13, 5.6], [5.24, 2.34, 9.03], [3.93, 9.19, 10.45], [9.43, 11.21, 11.02], [7.14, 1.88, 11.17], [1.94, 11.01, 5.35], [2.38, 2.69, 11.22], [3.35, 4.18, 8.36], [7.33, 10.7, 1.47], [2.29, 0.02, 0.15], [1.4, 10.19, 9.57], [0.46, 6.31, 0.32], [8.62, 3.52, 9.4], [10.16, 4.58, 5.06], [10.33, 1.23, 8.82], [4.67, 1.46, 0.53], [11.41, 0.34, 4.08], [6.29, 4.05, 1.87], [6.93, 10.15, 10.47], [2.78, 4.25, 3.0], [2.26, 1.69, 4.46], [8.25, 3.96, 6.78], [5.5, 9.08, 3.07], [2.46, 6.95, 7.24], [3.39, 11.42, 2.67], [10.5, 9.34, 4.57], [8.86, 0.56, 3.3], [9.11, 7.14, 3.69], [7.29, 8.5, 5.59], [5.6, 3.45, 6.26], [5.58, 0.0, 7.84], [4.47, 6.57, 3.35], [4.81, 1.94, 3.55], [2.32, 5.27, 10.81], [0.65, 4.58, 6.64], [10.32, 7.32, 10.09], [9.54, 5.18, 11.62], [9.44, 1.44, 6.2], [10.67, 5.29, 2.41], [3.25, 9.63, 7.63], [7.68, 11.13, 6.03], [4.33, 5.7, 0.82], [11.31, 11.11, 6.8], [0.3, 9.67, 0.24], [1.54, 6.1, 4.41], [5.13, 10.03, 5.58], [6.57, 6.64, 7.59], [5.81, 7.98, 0.43], [7.48, 2.91, 4.33], [8.97, 2.53, 1.56], [11.59, 7.89, 7.7], [9.84, 9.85, 1.97], [3.02, 8.58, 4.45], [7.8, 1.0, 8.99], [0.11, 3.91, 9.88], [10.21, 5.45, 7.91], [0.15, 7.83, 2.77], [2.23, 0.7, 7.97], [4.4, 6.33, 9.39], [6.64, 5.68, 11.07]], "Te": [[1.57, 4.24, 4.61], [10.25, 1.71, 2.75], [6.01, 0.74, 9.73], [6.45, 10.04, 6.91], [2.91, 1.52, 1.11], [0.96, 4.14, 11.48], [3.04, 10.97, 8.94], [8.33, 9.87, 0.1], [9.01, 1.93, 10.31], [10.34, 8.72, 8.84], [7.87, 6.82, 6.26], [7.29, 2.45, 6.14], [10.83, 7.49, 4.38], [0.7, 0.74, 5.65], [3.75, 0.51, 4.35], [4.86, 8.13, 4.55], [10.32, 3.88, 6.84], [6.14, 6.06, 1.19], [10.39, 6.53, 1.02], [9.59, 0.06, 7.45]]}}, "density": {"method": "The volume that VASP's r²SCAN+rVV10 gave after the learned potential's quench.", "known_error": "It was 4% from the measured density (root mean square) in 45 oxide glasses and dense films.", "g_per_cm3": 7.24}, "thermal_conductivity": {"method": "Calculated by the harmonic theory of Allen and Feldman, in r²SCAN+rVV10 without spin, by our plane-wave PAW DFT code. That relaxed the cell's atoms again at its volume, to 0.003 eV/Å, and found its force constants by perturbation theory, at 500 eV and Γ. They were interpolated to 4×4×4 wavevectors, with the long-ranged forces of the Born charges. A mode's diffusivity sums its couplings to the others by the heat flux, and we gave that sum's delta function a Gaussian's standard deviation of 0.82 meV, which is four spacings of the lower half of the modes. The modes have Bose–Einstein statistics, and the structure is frozen at every temperature. Anharmonicity, the long free paths of sound waves, any electrons' heat and a film's interfaces are left out.", "known_error": "It usually reads low, and it failed its check on films. For about 55 bulk oxide glasses at room temperature, it gave a median 0.8 of the measured value, and 0.65 to 1.1 for eight in ten. About a quarter of those were measured as diffusivities, which we multiplied by our own heat capacities. For 19 oxide and nitride films the median was 0.8 too, but that range was 0.5 to 1.6, and it predicted the changes between one laboratory's films no better than assuming none. In–Zn and In–Ga–Zn oxides read 0.45 to 0.75, and no oxide of Hf or Zr could be checked. Other temperatures are nearly unchecked, and the cold values can be much lower still, as Si₃N₄'s was at 100 K.", "at_300_k_w_per_m_k": 0.514, "along_x_y_and_z_at_300_k_w_per_m_k": [0.513, 0.519, 0.511], "by_temperature_w_per_m_k": {"100 K": 0.296, "150 K": 0.38, "200 K": 0.441, "250 K": 0.484, "300 K": 0.514, "400 K": 0.552, "500 K": 0.573, "600 K": 0.586}}, "dielectric_response": {"method": "Perturbation theory in r²SCAN+rVV10 by our DFT code, on a shifted 2×2×2 mesh, with the ions' part from the harmonic modes at Γ. One soft mode can dominate that part in a cell.", "known_error": "These weren't themselves checked against measurements. In 356 oxide cells both constants were a median 2% above those of a method in VASP, whose static constant erred by about 25% against measured oxides. That one was 1.6 to 1.8 times too high for five of nine films with much La or Zr, and only 0.4 to 0.6 of the four highest measured constants, those of Nb₂O₅, SrTa₂O₆, LaLuO₃ and a bismuth borate.", "electronic_dielectric_constant": 5.11, "static_dielectric_constant": 31.3, "mean_born_charges_e": {"Bi": 4.44, "O": -2.4, "Te": 4.13}}, "run_times": ["r²SCAN+rVV10 relaxation, perturbation theory with a field and Allen–Feldman sums in our DFT code (100 atoms): 993 s on 16 vCPUs (AMD EPYC)."]}